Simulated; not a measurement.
{"series": "AlN with n Y on cation sites, in a cell of 48 formula units, as a film at -1% strain", "what_changes": "the number n", "about": "These values are gathered from the members' own records, and the series may have further members that aren't given here. A pair of members is compared in the methods that have both. The methods disagree on it if two put it in opposite orders, each by more than any stated margin, and it's otherwise too close to tell if one is within that margin. Signs are counted likewise. A percentage is null where the mean size is within the margin. Agreement between methods doesn't show that they're right.", "quantities": [{"quantity": "the wurtzite phase's gap, in eV", "methods_and_checks": ["DFT, from structures that the learned potential PET-MAD proposed. Each semilocal functional has its own relaxations, and any other method is a single point on those of r²SCAN+rVV10. A film is a bulk cell, strained from its own composition's stress-free wurtzite phase. The gap counts a defect's level. The nearest checks against measurements follow. The HSE06 gap, against AlScN, AlBN, AlYN and ZnMgO films: 12% off on 13 values (mark 10%); the changes are 39% off; 7 of 8 go the right way. This missed our marks."], "members": [{"member": "n = 0 (Al48N48)", "r²SCAN+rVV10": 5.11, "r²SCAN": 5.12, "PBEsol": 4.32, "LDA": 4.63, "HSE06": 5.85, "G₀W₀@r²SCAN": 6.65}, {"member": "n = 4 (Al44Y4N48)", "r²SCAN+rVV10": 4.25, "r²SCAN": 4.27, "PBEsol": 3.56, "LDA": 3.78, "HSE06": 5.03}, {"member": "n = 8 (Al40Y8N48)", "r²SCAN+rVV10": 3.91, "r²SCAN": 3.94, "PBEsol": 3.28, "LDA": 3.46, "HSE06": 4.68}, {"member": "n = 16 (Al32Y16N48)", "r²SCAN+rVV10": 3.22, "r²SCAN": 3.25, "PBEsol": 2.72, "LDA": 2.78, "HSE06": 3.96}], "agreement": {"margin": 0.03, "all methods": {"on_each_member's_sign": {"agree": 4, "disagree": 0}, "on_each_pair's_order": {"agree": 6, "disagree": 0}}, "r²SCAN against r²SCAN+rVV10": {"on_each_member's_sign": {"agree": 4, "disagree": 0}, "on_each_pair's_order": {"agree": 6, "disagree": 0}, "mean_difference": 0.0225, "mean_absolute_difference_as_percent_of_the_mean_size": 0.5, "mean_absolute_difference_in_changes_between_members_as_percent_of_their_mean_size": 1.2}, "PBEsol against r²SCAN+rVV10": {"on_each_member's_sign": {"agree": 4, "disagree": 0}, "on_each_pair's_order": {"agree": 6, "disagree": 0}, "mean_difference": -0.653, "mean_absolute_difference_as_percent_of_the_mean_size": 15.8, "mean_absolute_difference_in_changes_between_members_as_percent_of_their_mean_size": 15.5}, "LDA against r²SCAN+rVV10": {"on_each_member's_sign": {"agree": 4, "disagree": 0}, "on_each_pair's_order": {"agree": 6, "disagree": 0}, "mean_difference": -0.46, "mean_absolute_difference_as_percent_of_the_mean_size": 11.2, "mean_absolute_difference_in_changes_between_members_as_percent_of_their_mean_size": 2.3}, "HSE06 against r²SCAN+rVV10": {"on_each_member's_sign": {"agree": 4, "disagree": 0}, "on_each_pair's_order": {"agree": 6, "disagree": 0}, "mean_difference": 0.757, "mean_absolute_difference_as_percent_of_the_mean_size": 18.4, "mean_absolute_difference_in_changes_between_members_as_percent_of_their_mean_size": 2.5}}}, {"quantity": "the barrier to uniform reversal by the layered hexagonal structure, in meV per formula unit", "methods_and_checks": ["DFT, from structures that the learned potential PET-MAD proposed. Each semilocal functional has its own relaxations, and any other method is a single point on those of r²SCAN+rVV10. A film is a bulk cell, strained from its own composition's stress-free wurtzite phase. A barrier is its top over the starting state, so it leaves out the larger climb from any lower structure on the way. Barriers have no measured values. The nearest checks against measurements follow, for r²SCAN+rVV10. The steepest slope of a uniform reversal's energy against its polarisation, in stress-free cells, against alloy films' coercive fields: 4.0 times as large on 9 values (mark 50%). This missed our marks. In clamped AlScN it's 6 times. Films switch by nuclei and moving walls. That slope's relative changes, against those of coercive fields: the changes are 39% off; 12 of 14 go the right way. This met our marks."], "members": [{"member": "n = 0 (Al48N48)", "r²SCAN+rVV10": 519.0, "r²SCAN": 522.8, "PBEsol": 478.8, "LDA": 490.9, "HSE06": 514.1, "RPA@r²SCAN": 517.4}, {"member": "n = 4 (Al44Y4N48)", "r²SCAN+rVV10": 484.7, "r²SCAN": 486.8, "PBEsol": 442.2, "LDA": 454.1, "HSE06": 476.9}, {"member": "n = 8 (Al40Y8N48)", "r²SCAN+rVV10": 466.0, "r²SCAN": 466.6, "PBEsol": 422.8, "LDA": 434.9, "HSE06": 456.6}, {"member": "n = 16 (Al32Y16N48)", "r²SCAN+rVV10": 387.5, "r²SCAN": 384.6, "PBEsol": 352.2, "LDA": 364.7, "HSE06": 377.1}], "agreement": {"margin": 2.0, "all methods": {"on_each_member's_sign": {"agree": 4, "disagree": 0}, "on_each_pair's_order": {"agree": 6, "disagree": 0}}, "r²SCAN against r²SCAN+rVV10": {"on_each_member's_sign": {"agree": 4, "disagree": 0}, "on_each_pair's_order": {"agree": 6, "disagree": 0}, "mean_difference": 0.9, "mean_absolute_difference_as_percent_of_the_mean_size": 0.5, "mean_absolute_difference_in_changes_between_members_as_percent_of_their_mean_size": 5.2}, "PBEsol against r²SCAN+rVV10": {"on_each_member's_sign": {"agree": 4, "disagree": 0}, "on_each_pair's_order": {"agree": 6, "disagree": 0}, "mean_difference": -40.3, "mean_absolute_difference_as_percent_of_the_mean_size": 8.7, "mean_absolute_difference_in_changes_between_members_as_percent_of_their_mean_size": 6.3}, "LDA against r²SCAN+rVV10": {"on_each_member's_sign": {"agree": 4, "disagree": 0}, "on_each_pair's_order": {"agree": 6, "disagree": 0}, "mean_difference": -28.2, "mean_absolute_difference_as_percent_of_the_mean_size": 6.1, "mean_absolute_difference_in_changes_between_members_as_percent_of_their_mean_size": 6.6}, "HSE06 against r²SCAN+rVV10": {"on_each_member's_sign": {"agree": 4, "disagree": 0}, "on_each_pair's_order": {"agree": 6, "disagree": 0}, "mean_difference": -8.12, "mean_absolute_difference_as_percent_of_the_mean_size": 1.7, "mean_absolute_difference_in_changes_between_members_as_percent_of_their_mean_size": 4.4}}}, {"quantity": "the barrier on the lowest free path found, in meV per formula unit", "methods_and_checks": ["DFT, from structures that the learned potential PET-MAD proposed. Each semilocal functional has its own relaxations, and any other method is a single point on those of r²SCAN+rVV10. A film is a bulk cell, strained from its own composition's stress-free wurtzite phase. A barrier is its top over the starting state, so it leaves out the larger climb from any lower structure on the way. On a free path the rows of atoms needn't reverse in step, so its barrier depends on the cell's size. The main method is r²SCAN+rVV10. The other methods have only the saddle that is highest in the main one. Barriers have no measured values. The nearest checks against measurements follow, for r²SCAN+rVV10. The steepest slope of a uniform reversal's energy against its polarisation, in stress-free cells, against alloy films' coercive fields: 4.0 times as large on 9 values (mark 50%). This missed our marks. In clamped AlScN it's 6 times. Films switch by nuclei and moving walls. That slope's relative changes, against those of coercive fields: the changes are 39% off; 12 of 14 go the right way. This met our marks."], "members": [{"member": "n = 0 (Al48N48)", "r²SCAN+rVV10": 101.4, "r²SCAN": 97.4, "PBEsol": 99.2, "LDA": 103.2, "HSE06": 98.3}, {"member": "n = 4 (Al44Y4N48)", "r²SCAN+rVV10": 73.8, "r²SCAN": 69.5, "PBEsol": 73.9, "LDA": 77.2, "HSE06": 70.4}, {"member": "n = 8 (Al40Y8N48)", "r²SCAN+rVV10": 64.1, "r²SCAN": 61.1, "PBEsol": 61.8, "LDA": 64.4, "HSE06": 60.3}, {"member": "n = 16 (Al32Y16N48)", "r²SCAN+rVV10": 23.6, "r²SCAN": 18.8, "PBEsol": 28.0, "LDA": 30.5, "HSE06": 17.5}], "agreement": {"margin": 2.0, "all methods": {"on_each_member's_sign": {"agree": 4, "disagree": 0}, "on_each_pair's_order": {"agree": 6, "disagree": 0}}, "r²SCAN against r²SCAN+rVV10": {"on_each_member's_sign": {"agree": 4, "disagree": 0}, "on_each_pair's_order": {"agree": 6, "disagree": 0}, "mean_difference": -4.02, "mean_absolute_difference_as_percent_of_the_mean_size": 6.1, "mean_absolute_difference_in_changes_between_members_as_percent_of_their_mean_size": 2.3}, "PBEsol against r²SCAN+rVV10": {"on_each_member's_sign": {"agree": 4, "disagree": 0}, "on_each_pair's_order": {"agree": 6, "disagree": 0}, "mean_difference": 0.0, "mean_absolute_difference_as_percent_of_the_mean_size": 3.4, "mean_absolute_difference_in_changes_between_members_as_percent_of_their_mean_size": 9.2}, "LDA against r²SCAN+rVV10": {"on_each_member's_sign": {"agree": 4, "disagree": 0}, "on_each_pair's_order": {"agree": 6, "disagree": 0}, "mean_difference": 3.1, "mean_absolute_difference_as_percent_of_the_mean_size": 4.7, "mean_absolute_difference_in_changes_between_members_as_percent_of_their_mean_size": 8.8}, "HSE06 against r²SCAN+rVV10": {"on_each_member's_sign": {"agree": 4, "disagree": 0}, "on_each_pair's_order": {"agree": 6, "disagree": 0}, "mean_difference": -4.1, "mean_absolute_difference_as_percent_of_the_mean_size": 6.2, "mean_absolute_difference_in_changes_between_members_as_percent_of_their_mean_size": 3.9}}}, {"quantity": "the polarisation that reverses by the layered hexagonal structure, in μC/cm²", "methods_and_checks": ["DFT, from structures that the learned potential PET-MAD proposed. Each semilocal functional has its own relaxations, and any other method is a single point on those of r²SCAN+rVV10. A film is a bulk cell, strained from its own composition's stress-free wurtzite phase. The nearest checks against measurements follow, for r²SCAN+rVV10. The polarisation, against the remanent one of AlScN, AlBN, AlYN, AlGdN, GaScN and ZnMgO films: 7% off on 15 values (mark 10%); the changes are 37% off; 6 of 6 go the right way. This met our marks."], "members": [{"member": "n = 0 (Al48N48)", "r²SCAN+rVV10": 139.8, "r²SCAN": 139.5, "PBEsol": 138.8, "LDA": 141.1}, {"member": "n = 4 (Al44Y4N48)", "r²SCAN+rVV10": 132.0, "r²SCAN": 131.7, "PBEsol": 131.0, "LDA": 133.1}, {"member": "n = 8 (Al40Y8N48)", "r²SCAN+rVV10": 125.6, "r²SCAN": 125.3, "PBEsol": 124.6, "LDA": 126.5}, {"member": "n = 16 (Al32Y16N48)", "r²SCAN+rVV10": 111.6, "r²SCAN": 111.6, "PBEsol": 110.5, "LDA": 112.0}], "agreement": {"margin": 0.3, "all methods": {"on_each_member's_sign": {"agree": 4, "disagree": 0}, "on_each_pair's_order": {"agree": 6, "disagree": 0}}, "r²SCAN against r²SCAN+rVV10": {"on_each_member's_sign": {"agree": 4, "disagree": 0}, "on_each_pair's_order": {"agree": 6, "disagree": 0}, "mean_difference": -0.225, "mean_absolute_difference_as_percent_of_the_mean_size": 0.2, "mean_absolute_difference_in_changes_between_members_as_percent_of_their_mean_size": 1.0}, "PBEsol against r²SCAN+rVV10": {"on_each_member's_sign": {"agree": 4, "disagree": 0}, "on_each_pair's_order": {"agree": 6, "disagree": 0}, "mean_difference": -1.02, "mean_absolute_difference_as_percent_of_the_mean_size": 0.8, "mean_absolute_difference_in_changes_between_members_as_percent_of_their_mean_size": 0.3}, "LDA against r²SCAN+rVV10": {"on_each_member's_sign": {"agree": 4, "disagree": 0}, "on_each_pair's_order": {"agree": 6, "disagree": 0}, "mean_difference": 0.925, "mean_absolute_difference_as_percent_of_the_mean_size": 0.7, "mean_absolute_difference_in_changes_between_members_as_percent_of_their_mean_size": 3.2}}}]}